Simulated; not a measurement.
{"material": "amorphous C₉₂H₈ at 3.455 g/cm³", "family": "covalent amorphous films", "design": {"base": "C", "second": "H", "second_percent": 8, "third": null, "third_percent": 0, "fourth": null, "fourth_percent": 0, "packing": 104}, "nominal_atomic_percent": {"C": 92.0, "H": 8.0}, "method": "One cell of this glass, which learned potentials quenched from the melt and DFT then relaxed. One cell's values scatter about the glass's. Springs hindered gas molecules from forming while it was hot, and where there is Si they also hinder any O from bonding to C or H. The density is an input. So fast a quench leaves far more dangling bonds than a real film has, and the composition may really crystallise or unmix. VASP then calculated the cells in r²SCAN+rVV10 at one k-point, without spin. A cell counts as relaxed if no force is over 0.15 eV/Å. A learned potential proposes how the ions follow a strain or a field, and directions in which it slides are pinned. That can leave one cell's modulus a fifth too high. The moduli are Voigt's averages, an upper bound. Neighbours are counted within 0.4 Å of the sum of their covalent radii but not across four-membered rings, and their means are over the atoms other than hydrogen. The mean bond length averages each kind of bond's median, and leaves out bonds to hydrogen. The formation energy is from the elements' crystals and molecules, whose runs had their own cutoff and k-meshes, with no correction. The electrons' responses are plain r²SCAN's. The spectrum is of independent electrons on a finer mesh, with the empty bands raised by HSE06's shift. The index is at 633 nm, from ε∞ in a finite field, with that spectrum's dispersion. A defect's absorption can pull a cell's index below √ε∞.", "check_against_measurements": {"summary": "Against measurements on deposited films, at their measured densities, this method's mean error, and its root-mean-square error in a change, were: Young's modulus 15% high and 31% (9 cases, and 4 with no value); index 31% high and 76% (10 cases, and 7 with no value); dielectric constant κ 4% low and 23% (13 cases, and 1 with no value). Over amorphous materials of all sorts, they were 1% high and 2% for 50 bond lengths, and 1% high and 13% for 53 coordination numbers. The index did no better than predicting no change. No formation energy or thermal conductivity was compared.", "properties": {"Young's modulus": {"bar": "missed, with an error in a change of 31%, against a bar of 22% and 143% for predicting no change", "least_change_taken_as_resolved": "37%"}, "dielectric constant κ": {"bar": "missed, with an error in a change of 23%, against a bar of 15% and 40% for predicting no change", "least_change_taken_as_resolved": "27%"}, "mean bond length": {"bar": "missed, with an error in a change of 2.7% among films, against a bar of 2% and 22% for predicting no change", "least_change_taken_as_resolved": "4%"}, "mean coordination number": {"bar": "missed, with an error in a change of 13% (15% among films), against a bar of 10% and 69% for predicting no change", "least_change_taken_as_resolved": "17%"}}, "failed": {"refractive index": "an error in a change of 76%, against a bar of 3.5% and 18% for predicting no change"}}, "atoms_in_the_cell": {"C": 96, "H": 8}, "density_g_per_cm3": 3.455, "youngs_modulus_gpa": 994.659, "mean_coordination": 3.917, "mean_bond_length_angstrom": 1.504, "formation_energy_ev_per_atom": 0.587, "pressure_gpa": 38.23, "bulk_modulus_gpa": 489.225, "shear_modulus_gpa": 428.31, "failures": [], "structure_from_the_learned_potential": {"cubic_cell_side_angstrom": 8.233, "positions_angstrom": {"C": [[7.669, 2.591, 1.264], [1.156, 6.48, 4.699], [3.728, 4.132, 5.161], [7.571, 1.315, 0.522], [2.802, 3.507, 1.713], [6.775, 6.392, 4.973], [6.311, 5.871, 1.569], [4.104, 2.365, 3.56], [7.634, 3.495, 6.995], [2.315, 0.834, 2.284], [6.449, 5.426, 7.444], [4.231, 5.068, 6.258], [3.127, 7.983, 4.515], [6.411, 7.294, 1.214], [3.041, 5.888, 3.138], [5.401, 0.212, 5.41], [1.55, 2.769, 6.432], [1.666, 7.742, 2.559], [4.28, 5.439, 0.44], [2.96, 4.792, 0.86], [6.479, 1.28, 5.133], [7.067, 1.042, 3.735], [4.929, 5.491, 1.761], [3.675, 7.47, 1.398], [3.959, 2.737, 7.275], [6.862, 3.707, 4.479], [6.893, 5.517, 2.803], [0.18, 7.492, 2.53], [4.556, 2.825, 4.972], [5.028, 4.796, 7.524], [4.824, 4.425, 2.828], [5.984, 2.76, 5.35], [7.029, 5.307, 0.522], [1.196, 3.877, 4.175], [3.916, 2.001, 6.069], [4.552, 0.023, 4.149], [1.561, 6.95, 0.129], [2.5, 1.968, 5.653], [4.144, 3.252, 2.302], [4.27, 6.981, 0.126], [0.497, 5.241, 4.281], [1.465, 1.554, 1.367], [6.303, 4.061, 3.083], [2.25, 3.48, 5.222], [1.545, 6.457, 6.058], [2.306, 2.545, 0.71], [3.741, 7.419, 6.985], [0.106, 1.829, 3.605], [5.375, 0.73, 7.831], [0.006, 2.983, 4.53], [3.342, 1.88, 8.21], [6.088, 1.44, 2.71], [7.687, 7.923, 1.272], [0.548, 2.393, 2.25], [5.108, 2.792, 1.14], [1.473, 8.127, 6.142], [5.64, 7.557, 0.033], [0.125, 2.559, 6.023], [7.554, 4.904, 6.517], [5.108, 7.176, 3.359], [2.269, 6.997, 3.788], [4.656, 1.1, 3.11], [2.267, 5.626, 1.861], [4.52, 0.584, 6.557], [3.833, 0.657, 1.867], [3.945, 4.978, 3.919], [7.855, 7.258, 7.16], [8.032, 7.329, 4.865], [0.086, 3.489, 0.115], [7.5, 7.841, 3.611], [0.085, 5.709, 2.889], [1.418, 3.638, 2.604], [5.145, 3.363, 7.837], [7.533, 1.211, 6.194], [6.366, 2.83, 1.999], [1.061, 5.596, 8.024], [6.678, 1.437, 7.509], [4.356, 6.466, 5.999], [0.354, 7.756, 0.127], [7.351, 5.018, 5.082], [0.374, 5.951, 6.836], [1.553, 3.279, 7.881], [5.774, 7.028, 5.852], [0.713, 0.947, 0.195], [4.226, 6.583, 2.443], [0.163, 4.879, 0.691], [2.249, 7.008, 1.402], [6.4, 6.906, 7.186], [2.275, 7.295, 7.044], [0.019, 8.16, 6.079], [2.265, 0.601, 5.193], [4.503, 1.441, 0.741], [6.293, 2.849, 7.019], [2.138, 4.638, 7.889], [0.91, 4.942, 1.998], [6.402, 6.697, 3.607]], "H": [[2.882, 1.03, 7.741], [0.908, 1.208, 4.017], [3.061, 2.308, 3.749], [2.292, 1.414, 3.163], [4.502, 5.79, 4.402], [6.218, 0.765, 1.899], [2.802, 4.85, 7.01], [1.143, 1.303, 7.526]]}}, "structure_relaxed_by_dft": {"cubic_cell_side_angstrom": 8.233, "positions_angstrom": {"C": [[7.671, 2.601, 1.262], [1.156, 6.486, 4.709], [3.741, 4.128, 5.153], [7.567, 1.318, 0.541], [2.795, 3.505, 1.711], [6.775, 6.393, 4.975], [6.315, 5.875, 1.547], [4.108, 2.375, 3.552], [7.628, 3.495, 6.995], [2.324, 0.834, 2.298], [6.456, 5.425, 7.454], [4.259, 5.075, 6.243], [3.176, 7.933, 4.541], [6.335, 7.331, 1.296], [3.072, 5.89, 3.153], [5.411, 0.224, 5.393], [1.548, 2.775, 6.427], [1.674, 7.737, 2.571], [4.26, 5.44, 0.435], [2.949, 4.784, 0.859], [6.486, 1.286, 5.134], [7.074, 1.047, 3.739], [4.926, 5.477, 1.741], [3.661, 7.467, 1.395], [3.952, 2.728, 7.27], [6.866, 3.712, 4.478], [6.901, 5.518, 2.788], [0.184, 7.467, 2.549], [4.567, 2.824, 4.965], [4.983, 4.809, 7.502], [4.829, 4.419, 2.815], [5.991, 2.758, 5.351], [7.018, 5.28, 0.517], [1.196, 3.884, 4.167], [3.929, 1.985, 6.066], [4.586, 0.029, 4.106], [1.541, 6.936, 0.142], [2.498, 1.965, 5.649], [4.14, 3.253, 2.292], [4.252, 6.988, 0.124], [0.5, 5.252, 4.274], [1.461, 1.543, 1.379], [6.309, 4.07, 3.073], [2.25, 3.483, 5.216], [1.557, 6.422, 6.078], [2.295, 2.534, 0.712], [3.738, 7.43, 6.994], [0.106, 1.833, 3.61], [5.373, 0.727, 7.831], [0.005, 2.989, 4.532], [3.325, 1.87, 8.211], [6.095, 1.476, 2.709], [7.662, 7.914, 1.298], [0.547, 2.39, 2.255], [5.101, 2.801, 1.136], [1.493, 8.128, 6.156], [5.624, 7.56, 0.048], [0.119, 2.563, 6.021], [7.553, 4.905, 6.519], [5.182, 7.234, 3.238], [2.28, 6.991, 3.801], [4.664, 1.118, 3.096], [2.273, 5.619, 1.875], [4.525, 0.584, 6.551], [3.824, 0.654, 1.867], [3.987, 4.981, 3.923], [7.851, 7.258, 7.161], [8.036, 7.332, 4.881], [0.072, 3.48, 0.118], [7.504, 7.84, 3.621], [0.096, 5.736, 2.873], [1.412, 3.64, 2.607], [5.123, 3.377, 7.836], [7.534, 1.212, 6.203], [6.373, 2.854, 1.998], [1.043, 5.583, 8.041], [6.674, 1.444, 7.511], [4.319, 6.5, 5.966], [0.335, 7.744, 0.14], [7.358, 5.024, 5.083], [0.37, 5.942, 6.843], [1.537, 3.269, 7.884], [5.765, 7.03, 5.841], [0.705, 0.932, 0.209], [4.229, 6.576, 2.422], [0.148, 4.858, 0.701], [2.241, 7.003, 1.411], [6.391, 6.911, 7.193], [2.267, 7.289, 7.054], [0.028, 8.168, 6.09], [2.294, 0.584, 5.197], [4.497, 1.445, 0.727], [6.286, 2.853, 7.016], [2.118, 4.627, 7.891], [0.915, 4.938, 1.999], [6.434, 6.692, 3.605]], "H": [[2.853, 1.022, 7.742], [0.907, 1.209, 4.013], [3.07, 2.312, 3.765], [2.3, 1.399, 3.193], [4.621, 5.734, 4.367], [6.24, 0.832, 1.888], [2.686, 4.841, 6.999], [1.123, 1.293, 7.535]]}}, "run_times": ["melt and quenches on learned NEPs in LAMMPS, and an anneal on PET-MAD-S 1.6, 6 runs (103 to 110 atoms): 4,279 to 7,932 s each on 4 vCPUs (AMD EPYC, Intel Xeon).", "r²SCAN+rVV10 relaxation in VASP, 6 runs (103 to 110 atoms): 311 to 662 s each on 16 vCPUs (AMD EPYC).", "r²SCAN response to a field in VASP, 3 runs (103 to 110 atoms): 486 to 845 s each on 16 vCPUs (AMD EPYC, Intel Xeon).", "r²SCAN+rVV10 force constants in VASP (104 atoms): 302 s on 16 vCPUs (Intel Xeon).", "r²SCAN+rVV10 elastic constants in VASP, 5 runs (103 to 110 atoms): 617 to 1,029 s each on 16 vCPUs (AMD EPYC).", "HSE06 levels in VASP, 4 runs (103 to 110 atoms): 48 to 389 s each on 16 vCPUs (AMD EPYC).", "r²SCAN optical spectrum in VASP, 4 runs (103 to 110 atoms): 228 to 305 s each on 16 vCPUs (AMD EPYC).", "r²SCAN response to a field in VASP, with no result: 2,113 s on 16 vCPUs (AMD EPYC).", "r²SCAN+rVV10 force constants in VASP, with no result, 2 runs: 179 to 371 s each on 16 vCPUs (AMD EPYC, Intel Xeon).", "r²SCAN+rVV10 elastic constants in VASP, with no result: 431 s on 16 vCPUs (AMD EPYC)."]}